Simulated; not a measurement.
{"formula": "TaPd8Au2", "space_group": "C2/m", "property": "optical response and colour of a metal", "method": {"name": "r²SCAN", "program": "dft", "known_error": "In our tests on 21 metals, its reflectance near 633 nm missed the measured one by 4 percentage points in the median, but by 19 to 28 in copper, TiN and AuAl₂, and in an earlier test by 38 in VN."}, "notes": ["The spectrum is that of independent particles, without local fields or spin–orbit coupling. The free electrons' damping isn't calculated, but taken as 0.1 eV. The transitions between bands are smeared by 0.1 eV, and their lifetimes, which would smooth peaks and dips, are left out.", "A reflectance is a flat surface's at normal incidence, and the colour is that of its mirror reflection in daylight. They and ε are means over polarisations. The film is free-standing and has that mean ε, and the sunlight is AM1.5G. The sphere is far smaller than the wavelength, and a value for a range is a mean over photon energy.", "The lowest plasmon is taken as the first energy at which ε₁ rises through zero with an ε₂ under 2, or under 5 if that zero is sharp."], "structure": {"cell": {"a": 14.229, "b": 3.989, "c": 6.212, "beta": 104.83}, "sites": [["Ta", "2a", 0, 0, 0], ["Pd", "4i", 0.0876, 0, 0.4416], ["Pd", "4i", 0.1773, 0, 0.9101], ["Pd", "4i", 0.3689, 0, 0.8277], ["Pd", "4i", 0.4566, 0, 0.2689], ["Au", "4i", 0.275, 0, 0.3615]], "relaxed_in": "r²SCAN", "starting_structure": "a guess, made by putting other elements into another crystal's structure, and relaxing or resizing it with learned potentials"}, "values": {"unscreened_plasma_energy_of_free_electrons_eV": 3.4, "least_unscreened_plasma_energy_over_polarisations_eV": 2.78, "polarisation_of_plasmon_and_onset": "in the direction in which the crystal conducts best", "lowest_plasmon_eV": null, "interband_onset_eV": null, "reflectance_percent": {"450 nm": 60, "550 nm": 65, "633 nm": 66, "650 nm": 66}, "permittivity_at_633_nm": {"ε1": -10, "ε2": 29}, "interband_ε2": {"0.5 eV": 83, "0.75 eV": 66, "1 eV": 61, "1.25 eV": 56, "1.5 eV": 44, "2 eV": 28, "3 eV": 15, "5 eV": 5.7}, "plasmonic_quality_−ε1/ε2_at_633_nm": 0.34, "colour_CIELAB": {"L*": 84, "a*": 0, "b*": 4, "C*": 4}, "sunlight_absorbed_by_an_opaque_piece_percent": 34, "daylight_through_a_10_nm_film_percent": 17, "width_of_hyperbolic_range_eV": 0.0, "absorption_of_a_small_sphere_in_water_um2_per_um3": {"400 to 700 nm": 13, "700 to 1350 nm": 3.0}, "mean_interband_ε2_from_800_to_2500_nm": 60}, "ground_state": {"method": "r²SCAN", "program": "dft", "energy_above_hull_meV_per_atom": 0, "magnetic_order": "none"}, "notes_on_the_results": {"notes": ["The free electrons' plasma energy is 3.40 eV (4.1 at 35° from a, 3.2 at 20° from c and 2.8 along b). The plasmon is given for light polarised in the direction in which the crystal conducts best. That polarisation's ε₁ first rises through zero at 0.82 eV, but with an ε₂ of 54 that is too damped to count as a plasmon. That polarisation has no plasmon up to 24 eV.", "For light polarised in the direction in which the crystal conducts best, the ε₂ of the transitions between bands is already over 1 at 0.3 eV, the lowest energy that is looked at, so no onset is given.", "At 633 nm, depending on the polarisation, the reflectance runs from 64 to 68%, a contrast of 5 points by the unrounded values.", "The absorption of a small sphere of it in water has no strong, clear peak between 0.5 and 5 eV, but rises to 93 μm² per μm³ by 5 eV. The sphere's plasmon needs ε₁ near −3.5 and a small ε₂.", "From 0.3 eV, the lowest energy that is looked at, to 1.29 eV, ε₁ is negative for one polarisation and positive for another. But to count as hyperbolic it has to be larger in size than ε₂ in both, and no such range is 0.05 eV wide. Within that stretch it comes nearest at 0.45 eV, where ε is −34 + 102i at 38° from a and 26 + 75i along b."]}, "run_times": {"this_property": ["r²SCAN single point with independent-particle optics (11 atoms, 392 k-points, 196-point k-mesh for the optics, 196 bands, k·p interpolation between the k-points): 71 s on 16 vCPUs (AMD EPYC)."]}}